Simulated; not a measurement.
{"formula": "FeF3", "space_group": "Cmcm", "property": "relaxed structure and formation energy", "method": {"name": "r²SCAN+U (U = 2.5 eV on Fe)", "program": "dft", "known_error": "On oxides and halides with a U in our tests, it missed measured formation enthalpies by 0.03 eV per atom and volumes by 1% on average. Its competing phases and elements may have used any of our builds. Put on one zero, their energies agreed within 0.13 meV per atom in nine of ten, but about one magnetic run in fifty ended in another state."}, "notes": ["A learned potential took the relaxation's first steps, and DFT finished it. No distortion of lower symmetry was looked for, except any that an order of spins or orbitals brings, so the crystal may be unstable against one.", "The hull is built from a list of measured and predicted phases of these elements, in the same method. Most of those were relaxed by a learned potential and then loosely by DFT, which in a few left the potential's cell as it was.", "The energies of the metals with a U, and of O₂, F₂ and Cl₂, each have a shift that is fitted to measured formation enthalpies.", "In our tests on fluorides of Cr and Co, the method favoured the metal's higher valence by about 0.2 eV per metal atom, which bears on the energy above the hull.", "A label such as Fe1 counts that element's sites, in the structure's order.", "The formation energy is relative to Fe's fitted energy and F₂'s fitted energy.", "The relaxed crystal is itself among the listed phases, one from the Materials Project.", "Its gap is called direct or indirect in the zone of the magnetic cell, which is twice as large as the crystal's primitive cell and folds its bands.", "In our tests on five chlorides and bromides, the gap in r²SCAN with a U was up to 1.5 eV too narrow. We have tested no fluoride, whose gap may be several eV too narrow.", "r²SCAN+U can choose the wrong magnetic order, or give one to a crystal that really has none."], "caution": "Some of these results are doubtful; see the notes after them.", "values": {"formation_energy_eV_per_atom": -2.622, "energy_above_hull_meV_per_atom": 16, "band_gap_eV": 3.75, "gap_is_direct": false, "least_direct_gap_eV": 3.76, "density_g_per_cm3": 3.15, "volume_Å3_per_atom": 14.86, "magnetic_order": "antiferromagnetic", "kind_of_order_is_decided_in_this_method": true, "net_moment_μB_per_formula_unit": 0.0, "dimensions_of_bonding": 3, "is_polar": false, "nearest_neighbours_Å": {"Fe–F": 1.93}, "neighbours": {"Fe1": "6 F (2 at 1.93 and 4 at 1.94 Å) [FeF₆ octahedron]", "Fe2": "6 F (4 at 1.93 and 2 at 1.94 Å) [FeF₆ octahedron]", "F1": "2 Fe at 1.93 Å (154° apart)", "F2": "2 Fe at 1.93 Å (148° apart)", "F3": "2 Fe at 1.93 Å (154° apart)", "F4": "2 Fe at 1.94 Å (145° apart)"}, "shortest_distances_of_other_pairs_Å": {"Fe–Fe": 3.69}, "lowest_mixture_of_other_formulas": [{"formula": "Fe2F7", "space_group": "P2_1", "share_of_atoms": 0.75, "formation_energy_eV_per_atom": -2.305, "structure_is_by_analogy": true}, {"formula": "FeF2", "space_group": "P4_2/mnm", "share_of_atoms": 0.25, "formation_energy_eV_per_atom": -2.537, "structure_is_from": "the Materials Project"}], "energy_above_that_mixture_meV_per_atom": -259}, "measured": ["Measured on FeF3 (D0_12, R-3c): density 3.52 g/cm³.", "Measured on FeF3 (hexagonal): density 3.52 g/cm³.", "Measured on FeF3 (R-3c): density 3.52 g/cm³ (293 K).", "Measured on FeF3 (trigonal, R-3c): formation enthalpy -1042 kJ/mol.", "Measured on FeF3 (R-3c): formation enthalpy -1042 kJ/mol (298 K).", "Measured on FeF3 (trigonal, R-3c): formation enthalpy -1042 kJ/mol, or -2.7 eV/atom.", "Measured on FeF3 (R-3c): volume 12.98 Å³/atom (diffraction)."], "structure": {"cell": {"a": 7.43, "b": 12.749, "c": 7.531}, "sites": [["Fe", "4a", 0, 0, 0], ["Fe", "8d", 0.25, 0.25, 0], ["F", "4c", 0, 0.0346, 0.25], ["F", "8f", 0, 0.2835, 0.0417], ["F", "8g", 0.2181, 0.7218, 0.25], ["F", "16h", 0.1836, 0.105, 0.5399]], "relaxed_in": "r²SCAN+U (U = 2.5 eV on Fe)", "before_relaxation": {"source": "a calculated one from the Materials Project", "space_group": "Cmcm", "cell": {"a": 7.401, "b": 12.623, "c": 7.441}, "sites": [["Fe", "4a", 0, 0, 0], ["Fe", "8d", 0.25, 0.25, 0], ["F", "4c", 0, 0.0436, 0.25], ["F", "8f", 0, 0.2815, 0.0534], ["F", "8g", 0.2084, 0.7148, 0.25], ["F", "16h", 0.1847, 0.1043, 0.5497]]}}, "notes_on_the_results": {"notes": ["Through its 6 F, each Fe shares corners with 6 Fe (Fe–F–Fe 145 to 154°).", "The crystal lies 16 meV per atom above another structure of this formula, a measured one (COD 1000476) in space group R-3c. That structure has a formation energy of −2.638 eV per atom and 12.6 Å³ per atom, and is listed with 8 atoms in its primitive cell. On its own mesh of k-points, that structure's gap is 4.1 eV in r²SCAN+U (a full calculation may find another magnetic order, and a gap that differs by about 1 eV).", "A non-collinear magnetic order, of which none was calculated, is likely to be lower.", "Occupations of the d shells' natural orbitals, out of 1 for each spin, with U = 2.5 eV on Fe: Fe1, majority 0.99 × 5 and minority 0.20, 0.19, 0.08 × 3; Fe2, majority 0.99 × 5 and minority 0.20, 0.19, 0.08 × 3."]}, "run_times": {"relaxation_and_ground_state": ["The learned potential PET-OMat, first guess at the structure, which DFT may not use (24 atoms): 13 s on 4 vCPUs (AMD EPYC).", "r²SCAN+U single point, 13 runs (24 atoms, spin-polarised): from 22 s (3×3×3 k-mesh, light settings) to 51 s (36 k-points) on 4 vCPUs (Intel Xeon), summing to 6.8 min.", "r²SCAN+U single point, 20 runs (spin-polarised): from 5 s (24 atoms, 3×3×3 k-mesh, light settings) to 36 s (48 atoms, 75 k-points) on 16 vCPUs (AMD EPYC), summing to 4.0 min.", "r²SCAN+U relaxation, 2 runs (spin-polarised, 5 steps): 19 s (48 atoms, 18 k-points) and 26 s (24 atoms, 3×3×3 k-mesh) on 16 vCPUs.", "r²SCAN+U single point (24 atoms, 3×3×3 k-mesh, light settings): 39 s on 4 vCPUs (Intel Xeon).", "r²SCAN+U single point with band energies, 3 runs (48 atoms, 75 k-points, spin-polarised): from 37 s (bands at 7 k-points) to 2.7 min (bands at 38 k-points) on 16 vCPUs, summing to 4.4 min.", "Together these used 2.9 vCPU-hours."]}}